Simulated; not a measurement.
{"formula": "C14H12N4O5", "space_group": "P-1", "property": "effective masses", "method": {"name": "r²SCAN+rVV10 without spin–orbit coupling or phonons, as the bare bands' conductivity masses, averaged over each edge's carriers at 300 K", "program": "The DFT code and BoltzTraP2 26.3.1"}, "notes": ["A carrier's mass is the harmonic mean over directions.", "The distance to the next band is the least at one k-point, among the states within 0.1 eV of the edge.", "A density-of-states mass gives the effective density of states at 300 K, and can lie under the conductivity mass where a band isn't parabolic.", "Values are capped at 50 mₑ. A heavier mass is only rough, and the interpolation's noise can make it far too light.", "Coordinates of k are in the reciprocal axes of the conventional cell."], "caution": "The crystal's structure or ground state is in some doubt; see the notes after the results.", "values": {"electron_mass_mₑ": 34, "electron_masses_by_direction_mₑ": {"at 13° from b": 20, "at 19° from the normal to the bc plane": 37, "at 15° from c": "over 50"}, "electron_density_of_states_mass_mₑ": 13, "effective_density_of_conduction_states_at_300_K_per_cm3": 1.2e+21, "conduction_bottom_at": "zone-boundary point k = (0.5, 0, −0.5)", "distance_to_the_next_conduction_band_eV": 0.0, "hole_mass_mₑ": 19, "hole_masses_by_direction_mₑ": {"at 4° from a": 9.1, "at 30° from [01−1]": 33, "at 14° from [011]": "over 50"}, "hole_density_of_states_mass_mₑ": 8.6, "effective_density_of_valence_states_at_300_K_per_cm3": 6.3e+20, "valence_top_at": "zone-boundary point k = (−0.5, 0.5, 0.5)", "distance_to_the_next_valence_band_eV": 0.06}, "structure": {"cell": {"a": 6.848, "b": 7.488, "c": 14.153, "alpha": 97.89, "beta": 97.43, "gamma": 108.68}, "sites": [["C", "2i", 0.0023, 0.1792, 0.2621], ["C", "2i", 0.0264, 0.0464, 0.3194], ["C", "2i", 0.0529, 0.1477, 0.7173], ["C", "2i", 0.0941, 0.8842, 0.833], ["C", "2i", 0.1553, 0.2131, 0.8132], ["C", "2i", 0.175, 0.0824, 0.8753], ["C", "2i", 0.3001, 0.7317, 0.1391], ["C", "2i", 0.317, 0.603, 0.1983], ["C", "2i", 0.3578, 0.733, 0.5968], ["C", "2i", 0.3621, 0.0654, 0.1134], ["C", "2i", 0.372, 0.9297, 0.1759], ["C", "2i", 0.4084, 0.6708, 0.2962], ["C", "2i", 0.4606, -0.0039, 0.2755], ["C", "2i", 0.4807, 0.866, 0.3347], ["H", "2i", 0.0359, 0.2494, 0.6725], ["H", "2i", 0.0597, 0.3307, 0.2934], ["H", "2i", 0.1154, 0.7839, 0.8778], ["H", "2i", 0.2169, 0.7719, 0.5887], ["H", "2i", 0.2348, 0.6821, 0.0624], ["H", "2i", 0.2618, 0.4506, 0.1684], ["H", "2i", 0.315, 0.5784, 0.5899], ["H", "2i", 0.3388, 0.2811, 0.9971], ["H", "2i", 0.439, 0.2182, 0.1436], ["H", "2i", 0.4252, 0.5713, 0.3431], ["H", "2i", 0.4469, 0.7809, 0.5407], ["H", "2i", 0.4456, 0.0832, 0.5898], ["O", "2i", 0.1833, -0.0054, 0.4611], ["O", "2i", 0.1931, 0.2847, 0.4529], ["O", "2i", 0.2194, 0.5211, 0.7877], ["O", "2i", 0.3206, 0.4822, 0.9324], ["O", "2i", 0.4822, 0.8132, 0.6917], ["N", "2i", 0.1404, 0.1127, 0.4175], ["N", "2i", 0.2354, 0.4165, 0.8456], ["N", "2i", 0.267, 0.1378, 0.9697], ["N", "2i", 0.2686, 0.0031, 0.0241]], "relaxed_in": "r²SCAN+rVV10", "starting_structure": "a measured one from the Crystallography Open Database"}, "ground_state": {"method": "r²SCAN+rVV10", "program": "dft", "energy_above_hull_meV_per_atom": 441, "magnetic_order": "none"}, "notes_on_the_results": {"notes": ["Electrons, whose edge lies at the zone-boundary point k = (0.5, 0, −0.5): 20.2 mₑ at 13° from b, 37.4 at 19° from the normal to the bc plane and 93 at 15° from c, with a harmonic mean of 34.5. Their density-of-states mass, with all bands and valleys, is 13.0 mₑ. At the edge's own wavevector, the next band lies 0.07 eV higher. Among the states within 0.1 eV of the edge, that vertical distance falls to zero.", "Holes, whose edge lies at the zone-boundary point k = (−0.5, 0.5, 0.5): 9.13 mₑ at 4° from a, 33.0 at 30° from [01−1] and 51 at 14° from [011], with a harmonic mean of 18.8. Their density-of-states mass, with all bands and valleys, is 8.61 mₑ. At the edge's own wavevector, the next band lies 0.19 eV lower. Among the states within 0.1 eV of the edge, that vertical distance falls to about 0.06 eV.", "The remaining notes are on the crystal's structure and ground state.", "In our tests on crystals of molecules, so narrow a gap in r²SCAN+rVV10 was typically 25 to 40% narrower than HSE06's, which may itself be too narrow."], "on_the_method": {"known_error": "We have no test on crystals of molecules or on bands as narrow as its electrons' and holes', whose masses depend strongly on the functional, and whose real carriers often hop as small polarons."}}, "run_times": {"this_property": ["r²SCAN+rVV10 single point with band energies, 4 runs (70 atoms, 18 k-points): from 19 s (bands at 40 k-points) to 3.7 min (bands at 320 k-points) on 16 vCPUs (Intel Xeon), summing to 6.2 min.", "BoltzTraP2, band interpolation and Boltzmann transport (70 atoms, 6 bands, 46 irreducible k-points): 2 s on 4 vCPUs (AMD EPYC).", "Together these used 99 vCPU-minutes."]}}